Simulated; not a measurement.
{"formula": "Ga3SiCN3", "space_group": "Pm", "property": "orbital make-up of the electronic states", "method": {"name": "r²SCAN, with Löwdin's projections of the states", "program": "our DFT code", "known_error": "In our tests on 61 crystals, our DFT code and VASP agreed within 0.05 eV on a centre and 1 point on a share nine times in ten, but another choice of orbitals often changes a share by 10 to 60% of itself, and typically moves a centre by 0.1 eV, or by 0.3 for an early metal's d and 0.7 for a metal's p."}, "notes": ["Our DFT code projects the states on free atoms' orbitals, made orthogonal by Löwdin's method, and our own script averages over energy, so counts and shares are approximate.", "A shell's centre is the mean energy of the middle 80% of its filled states, over all its element's atoms, and its marks are the means around their 10% and 90% points. Its count includes its share of the bonds, so a formally empty shell has one too.", "Energies are from the valence-band top, and states are counted down to −12 eV, or −17 for Ga 4s. A shell may have gaps between its marks, so its centre is a mean and needn't be a level. Weight in a distant band can pull a mark far out, and the centre too.", "The shares of the highest filled and the lowest empty state are means over any states that are degenerate with them. Those within 0.3 eV can differ, since a flatter band nearby can outweigh that state.", "The remaining notes are on the crystal's structure and ground state.", "The gap in r²SCAN is typically 20 to 30% too narrow, by our tests."], "caution": "Some of these results are doubtful; see the notes after them.", "structure": {"cell": {"a": 5.141, "b": 3.145, "c": 5.457, "beta": 90.33}, "sites": [["Ga", "1a", 0, 0, 0], ["Ga", "1a", 0.4956, 0, 0.6673], ["Ga", "1b", 0.4999, 0.5, 0.1746], ["Si", "1b", 0.9971, 0.5, 0.5007], ["C", "1a", 0.8829, 0, 0.6503], ["N", "1a", 0.3805, 0, 0.0061], ["N", "1b", 0.3446, 0.5, 0.5006], ["N", "1b", 0.8839, 0.5, 0.1908]], "relaxed_in": "r²SCAN", "starting_structure": "a calculated one from the Open Quantum Materials Database"}, "values": {"filled_shells": {"Ga 4s": {"electrons_per_atom": 0.7, "centre_eV": -7.11, "lower_mark_eV": -15.4, "upper_mark_eV": -3.0}, "Ga 4p": {"electrons_per_atom": 1.0, "centre_eV": -3.63, "lower_mark_eV": -8.3, "upper_mark_eV": -1.1}, "Si 3p": {"electrons_per_atom": 1.5, "centre_eV": -5.13, "lower_mark_eV": -10.9, "upper_mark_eV": -1.6}, "C 2p": {"electrons_per_atom": 3.7, "centre_eV": -2.42, "lower_mark_eV": -6.3, "upper_mark_eV": -0.6}, "N 2p": {"electrons_per_atom": 4.3, "centre_eV": -3.36, "lower_mark_eV": -6.5, "upper_mark_eV": -1.0}}, "shares_within_0.3_eV_of_the_valence_band_top_percent": {"N 2p": 55, "C 2p": 35, "Ga 4p": 3, "Si 3p": 3, "the rest": 4}, "shares_within_0.3_eV_of_the_conduction_band_bottom_percent": {"Ga 4s": 44, "Ga 4p": 6, "N 2p": 5, "Si 3p": 4, "C 2p": 2, "the rest": 40}, "shares_of_the_highest_filled_state_percent": {"N 2p": 52, "C 2p": 40, "Si 3p": 3, "the rest": 4}, "shares_of_the_lowest_empty_state_percent": {"Ga 4s": 48, "Si 3p": 4, "Ga 4p": 2, "N 2p": 2, "C 2p": 1, "the rest": 42}}, "ground_state": {"method": "r²SCAN", "program": "our DFT code", "energy_above_hull_meV_per_atom": 52, "magnetic_order": "none"}, "notes_on_the_results": {"notes": ["What a shell has below the lowest energy that is counted, as in the 2s bands of N, O and F, is left out, so its count can be short. That limit may run through a band here, so the marks and centres of Si 3p may depend on it.", "The rest of the states lies in shells that aren't named, such as most elements' outer s, or in no orbital, as between the atoms. At the conduction-band bottom it is so large that the named shells are a poor description."]}, "run_times": {"this_property": ["Our DFT code, r²SCAN single point with density of states (8 atoms, 200 k-points, 1,980-point k-mesh for the density of states): 17 s on 16 vCPUs (AMD EPYC)."]}}